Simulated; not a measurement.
{"formula": "MnCuGa", "space_group": "P-62m", "property": "plasma frequency and Fermi velocity", "method": {"name": "r²SCAN", "program": "The DFT code and BoltzTraP2 26.3.1", "known_error": "In our tests on 28 metals, its plasma frequencies missed the measured ones by 13% in the median and were mostly too high, most of all in the magnets Fe and FeSn, at 1.7 and 2.6 times the measured."}, "notes": ["BoltzTraP2 interpolated the bands from 1008 irreducible k-points. The sums over the Fermi surface are at 300 K, without spin–orbit coupling, averaged over magnetic domains. The plasma frequency is Drude's, unscreened. All electrons are taken to have one mean free path λ, which isn't calculated. Correlations that make electrons heavier are left out.", "These are the figures of the magnetic order that is given, and can change much with that order.", "The remaining notes are on the crystal's structure and ground state.", "r²SCAN can give a metal moments that are too large, or that the real one lacks, and can choose the wrong order.", "r²SCAN's large moments on Mn made several metals' volumes over 5% too large in our tests."], "caution": "The crystal's structure or ground state is in some doubt; see the notes after the results.", "values": {"plasma_frequency_eV": 2.87, "rms_fermi_velocity_1e5_m_per_s": 3.43, "resistivity_times_mean_free_path_1e-16_ohm_m2": 22.2, "lowest_plasma_frequency_eV": 2.59, "highest_plasma_frequency_eV": 3.37, "resistivity_times_mean_free_path_along_best_axis_1e-16_ohm_m2": 15.9, "resistivity_times_mean_free_path_along_worst_axis_1e-16_ohm_m2": 27.9}, "structure": {"cell": {"a": 7.045, "c": 2.88}, "sites": [["Mn", "3f", 0.3699, 0, 0], ["Cu", "1a", 0, 0, 0], ["Cu", "2d", "1/3", "2/3", 0.5], ["Ga", "3g", 0.7035, 0, 0.5]], "relaxed_in": "r²SCAN", "starting_structure": "a calculated one from the Alexandria database"}, "ground_state": {"method": "r²SCAN", "program": "dft", "energy_above_hull_meV_per_atom": 32, "magnetic_order": "antiferromagnetic"}, "notes_on_the_results": {"notes": ["The plasma frequency is 2.59 eV in the ab plane and 3.37 along c, with a root mean square of 2.87. On their own k-mesh, these sums have 0.37 states per eV and atom at the Fermi level.", "The resistivity times λ is 27.9 × 10⁻¹⁶ Ω m² in the ab plane and 15.9 along c, with a harmonic mean of 22.2.", "The remaining notes are on the crystal's structure and ground state.", "The crystal lies 32 meV per atom above another structure of this formula, one from Alexandria in space group P6_3/mmc.", "In its magnetic order, a distortion strains the crystal by up to 0.3% and shifts atoms by up to 0.02 Å, which is averaged out in the structure that is given."]}, "run_times": {"this_property": ["r²SCAN single point with band energies, 10 runs (18 atoms, 408 k-points, spin-polarised): from 1.9 min (bands at 66 k-points) to 5.2 min (bands at 336 k-points) on 16 vCPUs (Intel Xeon), summing to 37 min.", "BoltzTraP2, band interpolation and Boltzmann transport, 4 runs (18 atoms, 18 bands): from 4 s (160 irreducible k-points) to 18 s (1,008 irreducible k-points) on 4 vCPUs (AMD EPYC), summing to 35 s.", "Together these used 9.9 vCPU-hours."]}}